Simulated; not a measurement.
{"series": "As_S in monolayer WS₂", "what_changes": "the biaxial strain", "about": "These values are gathered from the members' own records, and the series may have further members that aren't given here. A pair of members is compared in the methods that have both. The methods disagree on it if two put it in opposite orders, each by more than any stated margin, and it's otherwise too close to tell if one is within that margin. Signs are counted likewise. A percentage is null where the mean size is within the margin. Agreement between methods doesn't show that they're right.", "quantities": [{"quantity": "the neutral defect's formation energy, with every element from its own phase, in eV", "methods_and_checks": ["Plane-wave DFT, of single defects or pairs in free-standing monolayers, in cells of 72 to 252 sites at Γ, with no spin–orbit coupling. Each charge's lowest shape and spin was searched for, and charged cells are corrected to a lone defect. HSE06, r²SCAN+rVV10 and rev-vdW-DF2 are relaxed on their own lattices. The screened hybrid, whose exact exchange follows the sheet's screening, is a single point on HSE06's structure. X_Y is X on a site of Y, v a vacancy, ad an adatom and i an interstitial. The levels missed their lab check, by about 15% of the gap against 12 that were measured on substrates, and ordered those no better than chance. HSE06's type of doping was right in 24 of 26 cases. No formation energy was checked against a measurement."], "members": [{"member": "-2%", "HSE06": 2.43, "r²SCAN+rVV10": 2.41, "rev-vdW-DF2": 2.3}, {"member": "0%", "HSE06": 2.41, "r²SCAN+rVV10": 2.37, "rev-vdW-DF2": 2.27}, {"member": "+2%", "note": "In r²SCAN+rVV10 and rev-vdW-DF2 a carrier spreads over the cell, unlike in HSE06.", "HSE06": 2.26, "r²SCAN+rVV10": 2.16, "rev-vdW-DF2": 2.14}, {"member": "+4%", "note": "A carrier spreads over the cell, so this value depends on the cell's size. In r²SCAN+rVV10 it moves by +0.06 eV from Γ to the zone's boundary.", "HSE06": 1.97, "r²SCAN+rVV10": 1.88, "rev-vdW-DF2": 1.87}], "agreement": {"margin": 0.1, "all methods": {"on_each_member's_sign": {"agree": 4, "disagree": 0}, "on_each_pair's_order": {"agree": 5, "disagree": 0, "too_close_to_tell": 1}}, "r²SCAN+rVV10 against HSE06": {"on_each_member's_sign": {"agree": 4, "disagree": 0}, "on_each_pair's_order": {"agree": 5, "disagree": 0, "too_close_to_tell": 1}, "mean_difference": -0.0625, "mean_absolute_difference_as_percent_of_the_mean_size": 2.8, "mean_absolute_difference_in_changes_between_members_as_percent_of_their_mean_size": 19.0}, "rev-vdW-DF2 against HSE06": {"on_each_member's_sign": {"agree": 4, "disagree": 0}, "on_each_pair's_order": {"agree": 5, "disagree": 0, "too_close_to_tell": 1}, "mean_difference": -0.122, "mean_absolute_difference_as_percent_of_the_mean_size": 5.4, "mean_absolute_difference_in_changes_between_members_as_percent_of_their_mean_size": 8.5}}}, {"quantity": "the (+1/0) level, in eV above the middle of each method's own gap", "methods_and_checks": ["Plane-wave DFT, of single defects or pairs in free-standing monolayers, in cells of 72 to 252 sites at Γ, with no spin–orbit coupling. Each charge's lowest shape and spin was searched for, and charged cells are corrected to a lone defect. HSE06, r²SCAN+rVV10 and rev-vdW-DF2 are relaxed on their own lattices. The screened hybrid, whose exact exchange follows the sheet's screening, is a single point on HSE06's structure. X_Y is X on a site of Y, v a vacancy, ad an adatom and i an interstitial. The levels missed their lab check, by about 15% of the gap against 12 that were measured on substrates, and ordered those no better than chance. HSE06's type of doping was right in 24 of 26 cases. No formation energy was checked against a measurement."], "members": [{"member": "-2%", "note": "HSE06's gap is 2.55 eV. The defect overlaps its images, so this value depends on the cell's size.", "HSE06": -1.51, "screened hybrid": -1.46}, {"member": "0%", "note": "HSE06's gap is 2.36 eV. The defect overlaps its images, so this value depends on the cell's size.", "HSE06": -1.4, "screened hybrid": -1.36}, {"member": "+2%", "note": "No such level was found in or near the gap."}, {"member": "+4%", "note": "No such level was found in or near the gap."}], "agreement": {"margin": 0.1, "screened hybrid against HSE06": {"on_each_member's_sign": {"agree": 2, "disagree": 0}, "on_each_pair's_order": {"agree": 0, "disagree": 0, "too_close_to_tell": 1}, "mean_difference": 0.045, "mean_absolute_difference_as_percent_of_the_mean_size": 3.1, "mean_absolute_difference_in_changes_between_members_as_percent_of_their_mean_size": 9.1}}}, {"quantity": "the (0/-1) level, in eV above the middle of each method's own gap", "methods_and_checks": ["Plane-wave DFT, of single defects or pairs in free-standing monolayers, in cells of 72 to 252 sites at Γ, with no spin–orbit coupling. Each charge's lowest shape and spin was searched for, and charged cells are corrected to a lone defect. HSE06, r²SCAN+rVV10 and rev-vdW-DF2 are relaxed on their own lattices. The screened hybrid, whose exact exchange follows the sheet's screening, is a single point on HSE06's structure. X_Y is X on a site of Y, v a vacancy, ad an adatom and i an interstitial. The levels missed their lab check, by about 15% of the gap against 12 that were measured on substrates, and ordered those no better than chance. HSE06's type of doping was right in 24 of 26 cases. No formation energy was checked against a measurement."], "members": [{"member": "-2%", "note": "HSE06's gap is 2.55 eV. In r²SCAN+rVV10 with spin–orbit coupling a carrier spreads over the cell, unlike in HSE06.", "HSE06": -0.58, "screened hybrid": -0.55, "r²SCAN+rVV10": -0.48, "rev-vdW-DF2": -0.38}, {"member": "0%", "note": "HSE06's gap is 2.36 eV. In r²SCAN+rVV10 with spin–orbit coupling a carrier spreads over the cell, unlike in HSE06.", "HSE06": -0.54, "screened hybrid": -0.51, "r²SCAN+rVV10": -0.44, "rev-vdW-DF2": -0.4}, {"member": "+2%", "note": "HSE06's gap is 1.87 eV. In r²SCAN+rVV10, rev-vdW-DF2 and r²SCAN+rVV10 with spin–orbit coupling a carrier spreads over the cell, unlike in HSE06.", "HSE06": -0.42, "screened hybrid": -0.38, "r²SCAN+rVV10": -0.28, "rev-vdW-DF2": -0.28}, {"member": "+4%", "note": "HSE06's gap is 1.38 eV. A carrier spreads over the cell, so this is a shallow, band-like level whose depth is mostly set by the cell's size, above all in the screened hybrid. In r²SCAN+rVV10 it moves by -0.06 eV from Γ to the zone's boundary.", "HSE06": -0.2, "screened hybrid": -0.16, "r²SCAN+rVV10": -0.07, "rev-vdW-DF2": -0.08}], "agreement": {"margin": 0.1, "all methods": {"on_each_member's_sign": {"agree": 3, "disagree": 0, "too_close_to_tell": 1}, "on_each_pair's_order": {"agree": 4, "disagree": 0, "too_close_to_tell": 2}}, "screened hybrid against HSE06": {"on_each_member's_sign": {"agree": 4, "disagree": 0}, "on_each_pair's_order": {"agree": 5, "disagree": 0, "too_close_to_tell": 1}, "mean_difference": 0.035, "mean_absolute_difference_as_percent_of_the_mean_size": 8.0, "mean_absolute_difference_in_changes_between_members_as_percent_of_their_mean_size": 3.2}, "r²SCAN+rVV10 against HSE06": {"on_each_member's_sign": {"agree": 3, "disagree": 0, "too_close_to_tell": 1}, "on_each_pair's_order": {"agree": 5, "disagree": 0, "too_close_to_tell": 1}, "mean_difference": 0.117, "mean_absolute_difference_as_percent_of_the_mean_size": 27.0, "mean_absolute_difference_in_changes_between_members_as_percent_of_their_mean_size": 11.9}, "rev-vdW-DF2 against HSE06": {"on_each_member's_sign": {"agree": 3, "disagree": 0, "too_close_to_tell": 1}, "on_each_pair's_order": {"agree": 4, "disagree": 0, "too_close_to_tell": 2}, "mean_difference": 0.15, "mean_absolute_difference_as_percent_of_the_mean_size": 34.5, "mean_absolute_difference_in_changes_between_members_as_percent_of_their_mean_size": 19.0}}}]}